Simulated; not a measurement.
{"formula": "Rb2KYF6", "space_group": "P2_1/c", "property": "electric field gradients and quadrupole couplings", "method": {"name": "r²SCAN", "program": "dft", "known_error": "In our tests on 74 crystals, 83 quadrupole couplings of various elements lay typically 10% from the measured ones, and within 25% four times in five, though small ones can be far off."}, "notes": ["The gradients are for atoms at rest. Vzz is the tensor's principal value of largest size. A coupling is the size of eQVzz/h, for the isotope's tabulated quadrupole moment Q (Stone, IAEA, INDC(NDS)-0833, 2021). A site's number counts its element's sites in the structure's order.", "The remaining notes are on the crystal's structure and ground state.", "The gap of a halide in r²SCAN is typically 25 to 35% too narrow, by our tests."], "structure": {"cell": {"a": 6.472, "b": 6.643, "c": 11.202, "beta": 124.93}, "sites": [["Rb", "4e", 0.2349, 0.0454, 0.7482], ["K", "2a", 0, 0, 0], ["Y", "2d", 0.5, 0, 0.5], ["F", "4e", 0.1891, 0.1864, 0.4582], ["F", "4e", 0.2633, 0.7349, 0.4456], ["F", "4e", 0.3643, 0.0376, 0.2735]], "relaxed_in": "r²SCAN", "starting_structure": "a calculated one from the Materials Project"}, "values": {"sites": {"Rb": {"Vzz_1e21_V_per_m2": -2.59, "asymmetry": 0.31, "isotope": "87Rb", "quadrupole_coupling_size_MHz": 8.36, "highest_NQR_line_MHz": 4.25}, "K": {"Vzz_1e21_V_per_m2": -0.61, "asymmetry": 0.56, "Vzz_axis": "at 41° to its shortest bond (to F)", "isotope": "39K", "quadrupole_coupling_size_MHz": 0.886, "highest_NQR_line_MHz": 0.466}, "Y": {"Vzz_1e21_V_per_m2": 1.22, "asymmetry": 0.41}, "F1": {"Vzz_1e21_V_per_m2": -0.57, "asymmetry": 0.41}, "F2": {"Vzz_1e21_V_per_m2": -0.65, "asymmetry": 0.76}, "F3": {"Vzz_1e21_V_per_m2": 0.55, "asymmetry": 0.17}}}, "ground_state": {"method": "r²SCAN", "program": "dft", "energy_above_hull_meV_per_atom": 5, "magnetic_order": "none"}, "run_times": {"this_property": ["r²SCAN single point with electric field gradients (20 atoms, 96 k-points): 9 s on 16 vCPUs (AMD EPYC)."]}}